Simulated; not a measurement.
{"formula": "Cd", "space_group": "P6_3/mmc", "property": "the elastic constants, and the bulk, shear and Young's moduli", "method": {"name": "small strains, starting from the crystal as relaxed in PBE", "program": "our DFT code", "run_in": "PBE", "as_run": ["Our DFT code strained the relaxed crystal, in PBE."], "by_quantity": ["bulk modulus: PBE, Hill's mean"], "in_general": "The cell is strained slightly along each independent direction, its atoms are relaxed, and the elastic constants are read from the stresses, in the ground state's own method and magnetic order. The moduli are Hill's means for a dense polycrystal at 0 K. They say how a perfect crystal gives at first, and nothing of when it yields or breaks. Our DFT code, VASP or ABINIT gives the forces and stresses, and our own scripts fit the constants to them. Outside our DFT code they also relax the atoms, and they correct VASP's stress for its cutoff."}, "notes": ["Our DFT code strained the relaxed crystal, in PBE."], "values": {"bulk_modulus_in_GPa": 42, "shear_modulus_in_GPa": 14, "Young's_modulus_in_GPa": 38}, "structure": {"cell": {"a": 3.032, "c": 5.731}, "sites": [["Cd", "2c", "1/3", "2/3", 0.25]], "relaxed_in": "PBE", "starting_structure": "a measured one from the Crystallography Open Database"}, "notes_on_the_results": {"notes": ["Elastic constants in GPa (atoms relaxed under strains of about 2%, x along a and y in the plane of a and b): C₁₁ = 80.0, C₁₂ = 43.6, C₁₃ = 30.0, C₃₃ = 40.4, C₄₄ = 11.2.", "A polycrystal, by Hill's mean: bulk modulus 41.5 GPa, shear modulus 14.0 GPa, Young's modulus 37.7 GPa, Poisson's ratio 0.35."]}, "run_times": {"this_calculation": ["Our DFT code, PBE relaxation in a fixed cell for the elastic constants, 2 runs (2 atoms, 10,206 k-points, 1 step): 8 to 9 s each on 4 vCPUs (AMD EPYC).", "Our DFT code, PBE relaxation in a fixed cell for the elastic constants, 2 runs (2 atoms, 10,206 k-points): 40 s (5 steps) and 41 s (4 steps) on 16 vCPUs.", "Together these used 23 vCPU-minutes."]}}